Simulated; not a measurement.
{"formula": "C13H9FN2O4", "space_group": "P2_1", "property": "spin–orbit splittings at the band edges", "method": {"name": "r²SCAN with spin–orbit coupling", "program": "dft", "known_error": "In our tests on 11 semiconductors with no atom heavier than tellurium, r²SCAN's split-off energies were typically 5% under the measured ones (in Carrier and Wei, arXiv:cond-mat/0403409), while its gaps are usually too narrow, and its spin splittings have had only one test against measurement (Sakano et al., arXiv:1205.3005)."}, "notes": ["The bands, and so the gap, were made self-consistent with spin–orbit coupling, with no atom moved.", "Coordinates of k are in the reciprocal axes of the conventional cell.", "The remaining notes are on the crystal's structure and ground state.", "In a crystal of molecules, the gap in r²SCAN+rVV10 was typically 35 to 45% narrower than by G₀W₀ in our tests."], "values": {"r²SCAN_gap_without_the_coupling_eV": 2.89, "r²SCAN_gap_with_the_coupling_eV": 2.89, "valence_top_at": "Γ", "conduction_bottom_at": "zone-boundary point k = (0, 0, 0.5)", "valence_spin_splitting_meV": 0, "valence_spin_splitting_coefficient_α_eV_Å": "under 0.05", "conduction_spin_splitting_meV": 0, "conduction_spin_splitting_coefficient_α_eV_Å": "under 0.05"}, "structure": {"cell": {"a": 7.002, "b": 5.089, "c": 15.743, "beta": 100.83}, "sites": [["C", "2a", 0.049, 0, 0.1677], ["C", "2a", 0.1, 0.635, 0.3837], ["C", "2a", 0.1206, 0.6719, 0.8612], ["C", "2a", 0.1452, 0.497, 0.7271], ["C", "2a", 0.1623, 0.7188, 0.2979], ["C", "2a", 0.1648, 0.8246, 0.9348], ["C", "2a", 0.2346, 0.6742, 0.7979], ["C", "2a", 0.3058, 0.992, 0.4585], ["C", "2a", 0.3295, 0.9842, 0.9431], ["C", "2a", 0.37, 0.816, 0.3166], ["C", "2a", 0.3878, 0.0455, 0.379], ["C", "2a", 0.3977, 0.8321, 0.8054], ["C", "2a", 0.4439, 0.9888, 0.8793], ["H", "2a", 0.0758, 0.8231, 0.984], ["H", "2a", 0.1174, 0.7567, 0.5091], ["H", "2a", 0.3094, 0.2159, 0.3479], ["H", "2a", 0.3687, 0.1058, 1.0003], ["H", "2a", 0.4136, 0.8707, 0.2562], ["H", "2a", 0.4633, 0.6564, 0.3461], ["H", "2a", 0.4295, 0.6158, 0.1129], ["H", "2a", 0.4854, 0.8362, 0.7557], ["H", "2a", 0.4605, 0.6005, 0.6003], ["O", "2a", 0.0095, 0.4339, 0.388], ["O", "2a", 0.1814, 0.9489, 0.1309], ["O", "2a", 0.2006, 0.4365, 0.6618], ["O", "2a", 0.3511, 0.1151, 0.5252], ["N", "2a", 0.0281, 0.9028, 0.2494], ["N", "2a", 0.1698, 0.7899, 0.4537], ["F", "2a", 0.1554, 0.4912, 0.2479]], "relaxed_in": "r²SCAN+rVV10", "starting_structure": "a measured one from the Crystallography Open Database"}, "ground_state": {"method": "r²SCAN+rVV10", "program": "dft", "energy_above_hull_meV_per_atom": 237, "magnetic_order": "none"}, "notes_on_the_results": {"notes": ["Without the coupling, neither edge is a threefold level that lies clear of the other bands, so no split-off energy is given.", "Spins at the valence edge: the band's two branches lie within 1 meV of each other. Near Γ they have no splitting that is linear in k, or one with a coefficient under 0.05 eV Å.", "Spins at the conduction edge: the band's two branches lie within 1 meV of each other. Near the zone-boundary point k = (0, 0, 0.5) they have no splitting that is linear in k, or one with a coefficient under 0.05 eV Å."]}, "run_times": {"this_property": ["r²SCAN single point, 2 runs (58 atoms): 16 s (18 k-points) and 16 s (80 k-points) on 16 vCPUs.", "r²SCAN single point with band energies, 2 runs (58 atoms, 18 k-points): 14 s (bands at 10 k-points) and 17 s (bands at 51 k-points) on 16 vCPUs.", "r²SCAN+SOC single point with band energies (58 atoms, 18 k-points, with a search for the band edges over many further k-points): 97 s on 16 vCPUs (AMD EPYC).", "Together these used 43 vCPU-minutes."]}}